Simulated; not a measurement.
{"formula": "Ba2NiSbN", "space_group": "P4/mmm", "property": "optical response and colour of a metal", "method": {"name": "r²SCAN+rVV10", "program": "dft", "known_error": "In our tests on 21 metals, its reflectance near 633 nm missed the measured one by 4 percentage points in the median, but by 19 to 28 in copper, TiN and AuAl₂, and in an earlier test by 38 in VN."}, "notes": ["The spectrum is that of independent particles, without local fields or spin–orbit coupling. The free electrons' damping isn't calculated, but taken as 0.1 eV. The transitions between bands are smeared by 0.1 eV, and their lifetimes, which would smooth peaks and dips, are left out.", "A reflectance is a flat surface's at normal incidence, and the colour is that of its mirror reflection in daylight. They and ε are means over polarisations. The film is free-standing and has that mean ε, and the sunlight is AM1.5G. The sphere is far smaller than the wavelength, and a value for a range is a mean over photon energy. The dip is the lowest clear local minimum from 390 to 750 nm, and its place is only rough.", "The lowest plasmon is taken as the first energy at which ε₁ rises through zero with an ε₂ under 2, or under 5 if that zero is sharp. The strongest peak of energy loss can lie far higher. Over 8 eV ε₁ often grazes zero, so the plasmon can be many eV wide, and another zero could have counted. Its energy hasn't been tested against measurement."], "caution": "Some of these results are doubtful; see the notes after them.", "values": {"unscreened_plasma_energy_of_free_electrons_eV": 3.91, "least_unscreened_plasma_energy_over_polarisations_eV": 0.79, "polarisation_of_plasmon_and_onset": "along c", "lowest_plasmon_eV": 9.35, "interband_onset_eV": 0.92, "reflectance_percent": {"450 nm": 35, "550 nm": 38, "633 nm": 43, "650 nm": 44}, "permittivity_at_633_nm": {"ε1": 5.4, "ε2": 4.7}, "dip_in_reflectance": {"wavelength_nm": 490, "reflectance_percent": 31}, "interband_ε2": {"0.5 eV": 3.1, "0.75 eV": 2.5, "1 eV": 3.3, "1.25 eV": 3.7, "1.5 eV": 3.6, "2 eV": 4.6, "3 eV": 9.7, "5 eV": 5.8}, "colour_CIELAB": {"L*": 68, "a*": 7, "b*": 5, "C*": 8}, "sunlight_absorbed_by_an_opaque_piece_percent": 56, "daylight_through_a_10_nm_film_percent": 55, "width_of_hyperbolic_range_eV": 1.85, "absorption_of_a_small_sphere_in_water_um2_per_um3": {"400 to 700 nm": 19, "700 to 1350 nm": 3.9}, "mean_interband_ε2_from_800_to_2500_nm": 3.2}, "structure": {"cell": {"a": 6.026, "c": 3.523}, "sites": [["Ba", "2e", 0, 0.5, 0.5], ["Ni", "1a", 0, 0, 0], ["Sb", "1c", 0.5, 0.5, 0], ["N", "1b", 0, 0, 0.5]], "relaxed_in": "r²SCAN+rVV10", "starting_structure": "a calculated one from the Alexandria database"}, "ground_state": {"method": "r²SCAN+rVV10", "program": "dft", "energy_above_hull_meV_per_atom": 89, "magnetic_order": "none"}, "notes_on_the_results": {"notes": ["The free electrons' plasma energy is 3.91 eV (0.8 across c and 6.7 along c). The plasmon is given for light polarised along c, where the crystal conducts best. That polarisation's ε₁ first rises through zero at 2.44 eV, but with an ε₂ of 3.2 that is too damped to count as a plasmon. With such a loss a zero counts only if its width is under a fifth of its energy, and this one's width is 0.54 eV. The lowest zero that is sharp, or has little loss, is the plasmon at 9.35 eV.", "Up to 8 eV, the mean ε₂ of the transitions between bands has a local peak of 9.7 at 3.0 eV. For light polarised along c, the ε₂ of the transitions between bands first reaches 1 at 0.92 eV. A clear window, in which it stays under 1 just above the plasmon, is looked for only where the plasmon lies under 5 eV.", "At 633 nm, by axis, ε is 11 + 5.1i across c and −5.7 + 4.0i along c. Depending on the polarisation, it reflects 32% across c and 67% along c, a contrast of 35 points.", "Between 0.5 and 5 eV, a small sphere of it in water absorbs with its most prominent peak at 2.18 eV, where its cross-section for each volume is 28 μm² per μm³ and ε is −3.0 + 3.2i for the polarisation that absorbs most. By 5 eV that cross-section has risen further, to 58. The sphere's plasmon needs ε₁ near −3.5 and a small ε₂.", "From 0.31 eV to 2.16 eV the crystal is hyperbolic: ε₁ is negative for one polarisation and positive for another, and in both larger in size than ε₂. The loss matters least at 1.15 eV, where ε is 9.3 + 3.4i across c and −23 + 8.6i along c. Its lower end is set by the positive ε₁, and just beyond it ε is 7.0 + 7.0i across c. Its upper end is set by the negative ε₁, and just beyond it ε is −3.2 + 3.2i along c.", "Its free electrons move almost only along one direction. Such a metal often opens a gap by a Peierls distortion, which needs a larger cell or less symmetry than the relaxation allows."]}, "run_times": {"this_property": ["r²SCAN+rVV10 single point with independent-particle optics (5 atoms, 448 k-points, 112-point k-mesh for the optics, 81 bands, k·p interpolation between the k-points): 51 s on 4 vCPUs (Intel Xeon)."]}}